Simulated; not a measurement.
{"formula": "MgInAl2", "space_group": "P4mm", "property": "Bader charges", "method": {"name": "r²SCAN, with Bader's analysis of the density", "program": "our DFT code", "known_error": "In our tests on over 100 crystals, our DFT code's and VASP's mean charges of an element differed by 0.01 e in the median, and by about 0.3 e at most, in perchlorates, where our DFT code's match a calculation with all the electrons."}, "notes": ["Sites are numbered by element in the order of the structure's list, and are given only where an element's atoms differ by 0.05 e or more.", "A Bader charge is not an oxidation state: in a salt it's usually smaller, and in an alloy it also counts how the atoms share the space.", "Our own script averages the atoms' charges, and gives any maximum of the density on a bond between two like atoms of a non-metal or metalloid to those atoms.", "Electrons between the atoms, as in an electride, count as an atom's unless the density has a maximum there."], "values": {"mean_charges_e": {"Mg": 1.44, "In": -0.7, "Al": -0.37}, "charges_of_unlike_sites_e": {"Al1": 0.08, "Al2": -0.82}, "mean_basin_volumes_Å3": {"Mg": 7.5, "In": 28.1, "Al": 21.4}}, "structure": {"cell": {"a": 3.039, "c": 8.486}, "sites": [["Mg", "1a", 0, 0, 0], ["In", "1b", 0.5, 0.5, 0.2762], ["Al", "1a", 0, 0, 0.5405], ["Al", "1b", 0.5, 0.5, 0.7567]], "relaxed_in": "r²SCAN", "starting_structure": "a calculated one from the Alexandria database"}, "ground_state": {"method": "r²SCAN", "program": "our DFT code", "energy_above_hull_meV_per_atom": 119, "magnetic_order": "none"}, "run_times": {"this_property": ["Our DFT code, r²SCAN single point with Bader charges (4 atoms, 2,700 k-points): 14 s on 4 vCPUs (AMD EPYC)."]}}